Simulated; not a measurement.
{"formula": "Cu2FeI4", "space_group": "I-42m", "property": "effective masses", "method": {"name": "r²SCAN+U+rVV10 without spin–orbit coupling or phonons, as the bare bands' conductivity masses, averaged over each edge's carriers at 300 K", "program": "The DFT code and BoltzTraP2 26.3.1"}, "notes": ["A carrier's mass is the harmonic mean over directions.", "The distance to the next band is the least at one k-point, among the states within 0.1 eV of the edge.", "The masses are averaged over magnetic domains.", "Spin–orbit coupling on its heavy atoms can change the masses markedly.", "The moments are held in their order, which a real crystal may have lost at 300 K. Another order, even of nearly the same energy, can halve or double a heavy mass.", "These masses can depend strongly on the U, and with the same U two codes differed by a quarter in one of our tests. Real carriers in such a crystal may hop as small polarons, which are left out.", "The remaining notes are on the crystal's structure and ground state.", "r²SCAN binds monovalent Cu in halides too weakly against divalent Cu and the metal, by 0.3 to 0.5 eV for each Cu atom in our tests against measurement. So it makes the real CuCl, CuBr and CuI unstable, and halides with less Cu too stable.", "In our tests on five chlorides and bromides, the gap in r²SCAN with a U was up to 1.5 eV too narrow.", "With spin–orbit coupling a gap in r²SCAN+U+rVV10 is usually too narrow, so it needn't be nearer the real one than the gap without.", "r²SCAN+U+rVV10 can choose the wrong magnetic order, or give one to a crystal that really has none."], "caution": "Some of these results are doubtful; see the notes after them.", "values": {"electron_mass_mₑ": 12, "electron_masses_by_direction_mₑ": {"in the ab plane": 20, "along c": 6.7}, "electron_density_of_states_mass_mₑ": 7.4, "effective_density_of_conduction_states_at_300_K_per_cm3": 5e+20, "distance_to_the_next_conduction_band_of_its_spin_eV": 0.04, "hole_mass_mₑ": 2.3, "hole_masses_by_direction_mₑ": {"in the ab plane": 2.2, "along c": 2.4}, "hole_density_of_states_mass_mₑ": 4.8, "effective_density_of_valence_states_at_300_K_per_cm3": 2.6e+20, "distance_to_the_next_valence_band_of_its_spin_eV": 0.01}, "structure": {"cell": {"a": 5.995, "c": 11.991}, "sites": [["Cu", "4d", 0, 0.5, 0.25], ["Fe", "2a", 0, 0, 0], ["I", "8i", 0.2412, 0.2412, 0.3748]], "relaxed_in": "r²SCAN+U+rVV10 (U = 2.5 eV on Fe)", "starting_structure": "a calculated one, made by putting other elements into a structure from the Materials Project or the Crystallography Open Database and relaxing it with the learned potential PET-OMat"}, "ground_state": {"method": "r²SCAN+U+rVV10", "program": "dft", "energy_above_hull_meV_per_atom": 30, "magnetic_order": "antiferromagnetic"}, "notes_on_the_results": {"notes": ["The gap of these bands, 1.47 eV, is well under HSE06's, 2.48, but HSE06 can overstate the gaps of such compounds, so either may be the nearer.", "The magnetic cell is twice as large as the crystal's primitive cell. That folds the bands, so the next band can be the same one, brought from another wavevector."], "on_the_method": {"known_error": "We have no test on magnets or on bands as narrow as its electrons', whose masses depend strongly on the functional and the U, and whose real carriers often hop as small polarons."}}, "run_times": {"this_property": ["r²SCAN+U+rVV10 single point with band energies, 6 runs (14 atoms, 128 k-points, spin-polarised): from 62 s (bands at 36 k-points) to 5.5 min (bands at 320 k-points) on 16 vCPUs, summing to 19 min.", "BoltzTraP2, band interpolation and Boltzmann transport (14 atoms, 16 bands, 621 irreducible k-points): 20 s on 4 vCPUs (Intel Xeon).", "Together these used 5.0 vCPU-hours."]}}